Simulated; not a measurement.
{"formula": "KNi3(PO4)(P2O7)", "space_group": "P2_1/c", "property": "Bader charges", "method": {"name": "r²SCAN+U (U = 2.4 eV on Ni), with Bader's analysis of the density", "program": "our DFT code", "known_error": "In our tests on over 100 crystals, our DFT code's and VASP's mean charges of an element differed by 0.01 e in the median, and by about 0.3 e at most, in perchlorates, where our DFT code's match a calculation with all the electrons."}, "notes": ["Sites are numbered by element in the order of the structure's list, and are given only where an element's atoms differ by 0.05 e or more.", "A Bader charge is not an oxidation state: in a salt it's usually smaller, and in an alloy it also counts how the atoms share the space.", "Our own script averages the atoms' charges, and gives any maximum of the density on a bond between two like atoms of a non-metal or metalloid to those atoms.", "The remaining notes are on the crystal's structure and ground state.", "In our tests on oxides of divalent Mn or Ni, the gap in r²SCAN with a U was mostly too narrow, by up to 1.8 eV.", "r²SCAN+U can choose the wrong magnetic order, or give one to a crystal that really has none."], "caution": "The crystal's structure or ground state is in some doubt; see the notes after the results.", "structure": {"cell": {"a": 9.865, "b": 9.395, "c": 10.065, "beta": 119.95}, "sites": [["K", "4e", 0.0836, 0.2365, 0.0824], ["Ni", "4e", 0.2376, 0.6287, 0.8765], ["Ni", "4e", 0.4051, 0.1311, 0.8975], ["Ni", "4e", 0.4148, 0.6311, 0.2361], ["P", "4e", 0.0979, 0.5597, 0.2474], ["P", "4e", 0.2699, 0.5741, 0.5774], ["P", "4e", 0.3969, 0.1623, 0.5687], ["O", "4e", 0.0438, 0.5242, 0.8613], ["O", "4e", 0.0857, 0.7194, 0.2335], ["O", "4e", 0.1262, 0.52, 0.4188], ["O", "4e", 0.2407, 0.5212, 0.7009], ["O", "4e", 0.2483, 0.5085, 0.25], ["O", "4e", 0.2664, 0.2286, 0.4234], ["O", "4e", 0.2706, 0.7364, 0.5635], ["O", "4e", 0.3914, 0.5003, 0.0654], ["O", "4e", 0.4025, 0.2247, 0.715], ["O", "4e", 0.4177, 0.5036, 0.5845], ["O", "4e", 0.4475, 0.7295, 0.916]], "relaxed_in": "r²SCAN+U (U = 2.4 eV on Ni)", "starting_structure": "a measured one from the Crystallography Open Database"}, "values": {"mean_charges_e": {"K": 0.89, "Ni": 1.41, "P": 3.85, "O": -1.52}, "charges_of_unlike_sites_e": {"Ni1": 1.46, "Ni2": 1.38, "Ni3": 1.4, "O1": -1.53, "O2": -1.53, "O3": -1.6, "O4": -1.52, "O5": -1.51, "O6": -1.5, "O7": -1.51, "O8": -1.5, "O9": -1.5, "O10": -1.5, "O11": -1.48}, "mean_basin_volumes_Å3": {"K": 17.8, "Ni": 8.9, "P": 2.9, "O": 13.5}}, "ground_state": {"method": "r²SCAN+U", "program": "our DFT code", "energy_above_hull_meV_per_atom": 0, "magnetic_order": "antiferromagnetic", "kind_of_order_is_decided_in_this_method": false}, "notes_on_the_results": {"notes": ["The remaining notes are on the crystal's structure and ground state.", "The magnetic order is undecided, since the lowest states are too close to rank with confidence.", "The gap depends on the order: in r²SCAN+U and on the same k-points, another state, with a net moment of 2.0 μB per formula unit, has a gap that is 0.15 eV narrower."]}, "run_times": {"this_property": ["Our DFT code, r²SCAN+U single point with Bader charges (72 atoms, 64 k-points, spin-polarised): 13 min on 16 vCPUs (AMD EPYC)."]}}